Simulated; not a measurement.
{"formula": "La2Pt4InSb3", "space_group": "P-4m2", "property": "orbital make-up of the electronic states", "method": {"name": "r²SCAN, with Löwdin's projections of the states", "program": "our DFT code", "known_error": "In our tests on 61 crystals, our DFT code and VASP agreed within 0.05 eV on a centre and 1 point on a share nine times in ten, but another choice of orbitals often changes a share by 10 to 60% of itself, and typically moves a centre by 0.1 eV, or by 0.3 for an early metal's d and 0.7 for a metal's p."}, "notes": ["Our DFT code projects the states on free atoms' orbitals, made orthogonal by Löwdin's method, and our own script averages over energy, so counts and shares are approximate.", "A shell's centre is the mean energy of the middle 80% of its filled states, over all its element's atoms, and its marks are the means around their 10% and 90% points. Its count includes its share of the bonds, so a formally empty shell has one too.", "Energies are from the Fermi level, and states are counted down to −12 eV, or −17 for La 5d, In 5s, In 5p, Sb 5s and Sb 5p. A shell may have gaps between its marks, so its centre is a mean and needn't be a level. Weight in a distant band can pull a mark far out, and the centre too.", "Densities of states are of both spins, and are converged to about 5%, except beside narrow peaks and in dips. Those at the Fermi level are averaged over about 0.1 eV, so beside a steep edge they take in its tail.", "The rest of the states lies in shells that aren't named, such as most elements' outer s, or in no orbital, as between the atoms. Most metals' empty p shells aren't projected on, so their neighbours' counts and shares take in part of that weight.", "The d shell of La is wide enough to take in part of the neighbours' states, so its weight in the filled states and at the Fermi level can be too high.", "The f shell of La is empty in the free atom, so its count is mixed in from other states, and its weight in the filled states and at the Fermi level depends much on the projection.", "These states are calculated without spin–orbit coupling, which would split In 5p, Pt 5d and Sb 5p."], "values": {"filled_shells": {"La 5d": {"electrons_per_atom": 2.1, "centre_eV": -2.58, "lower_mark_eV": -7.6, "upper_mark_eV": -0.4}, "La 4f": {"electrons_per_atom": 0.2, "centre_eV": -1.87, "lower_mark_eV": -5.0, "upper_mark_eV": -0.2}, "Pt 5d": {"electrons_per_atom": 9.1, "centre_eV": -3.64, "lower_mark_eV": -5.4, "upper_mark_eV": -1.7}, "In 5s": {"electrons_per_atom": 1.2, "centre_eV": -6.09, "lower_mark_eV": -8.7, "upper_mark_eV": -1.5}, "In 5p": {"electrons_per_atom": 2.1, "centre_eV": -3.47, "lower_mark_eV": null, "upper_mark_eV": -0.5}, "Sb 5s": {"electrons_per_atom": 1.5, "centre_eV": -10.36, "lower_mark_eV": -11.4, "upper_mark_eV": -4.1}, "Sb 5p": {"electrons_per_atom": 3.4, "centre_eV": -4.16, "lower_mark_eV": -6.5, "upper_mark_eV": -0.9}}, "states_at_the_fermi_level_per_eV_per_atom": 0.36, "mean_states_per_eV_per_atom_in_ranges_from_the_fermi_level": {"−1.5 to 0 eV": 0.56, "−0.3 to 0 eV": 0.43, "0 to 0.3 eV": 0.34, "0 to 1.5 eV": 0.37}, "shares_at_the_fermi_level_percent": {"La 5d": 27, "Pt 5d": 23, "Sb 5p": 22, "In 5p": 8, "La 4f": 6, "Sb 5s": 3, "In 5s": 3, "the rest": 9}, "states_at_the_fermi_level_per_eV_per_atom_of_its_element": {"La 5d": 0.48, "La 4f": 0.1, "Pt 5d": 0.21, "In 5s": 0.091, "In 5p": 0.28, "Sb 5s": 0.038, "Sb 5p": 0.26}}, "structure": {"cell": {"a": 4.584, "c": 10.816}, "sites": [["La", "2g", 0, 0.5, 0.2359], ["Pt", "1a", 0, 0, 0], ["Pt", "1b", 0.5, 0.5, 0], ["Pt", "2g", 0, 0.5, 0.6311], ["In", "1c", 0.5, 0.5, 0.5], ["Sb", "1d", 0, 0, 0.5], ["Sb", "2g", 0, 0.5, 0.8708]], "relaxed_in": "r²SCAN", "starting_structure": "a calculated one from the Alexandria database"}, "ground_state": {"method": "r²SCAN", "program": "our DFT code", "energy_above_hull_meV_per_atom": 35, "magnetic_order": "none"}, "notes_on_the_results": {"notes": ["Part of In 5p lies far down, among the s bands, which pull its lower mark down to −9.0 eV, so that isn't given as a value.", "Within 1.5 eV of the Fermi level the density of states, per eV and atom and averaged over about 0.1 eV, is highest (0.72) at the upper end of that range. Within 1.5 eV of the Fermi level it is lowest (0.24) at +1.25 eV."]}, "run_times": {"this_property": ["Our DFT code, r²SCAN single point with density of states (10 atoms, 256 k-points, 1,176-point k-mesh for the density of states): 40 s on 16 vCPUs (AMD EPYC)."]}}